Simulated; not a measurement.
{"formula": "NiAgSb6", "space_group": "C2/m", "property": "orbital make-up of the electronic states", "method": {"name": "r²SCAN+rVV10, with Löwdin's projections of the states", "program": "our DFT code", "known_error": "In our tests on 61 crystals, our DFT code and VASP agreed within 0.05 eV on a centre and 1 point on a share nine times in ten, but another choice of orbitals often changes a share by 10 to 60% of itself, and typically moves a centre by 0.1 eV, or by 0.3 for an early metal's d and 0.7 for a metal's p."}, "notes": ["Our DFT code projects the states on free atoms' orbitals, made orthogonal by Löwdin's method, and our own script averages over energy, so counts and shares are approximate.", "A shell's centre is the mean energy of the middle 80% of its filled states, over all its element's atoms, and its marks are the means around their 10% and 90% points. Its count includes its share of the bonds, so a formally empty shell has one too.", "Energies are from the Fermi level, and states are counted down to −12 eV, or −17 for Sb 5s and Sb 5p. A shell may have gaps between its marks, so its centre is a mean and needn't be a level. Weight in a distant band can pull a mark far out, and the centre too.", "Densities of states are of both spins, and are converged to about 5%, except beside narrow peaks and in dips. Those at the Fermi level are averaged over about 0.1 eV, so beside a steep edge they take in its tail.", "The rest of the states lies in shells that aren't named, such as most elements' outer s, or in no orbital, as between the atoms. Most metals' empty p shells aren't projected on, so their neighbours' counts and shares take in part of that weight.", "These states are calculated without spin–orbit coupling, which would split Sb 5p."], "values": {"filled_shells": {"Ni 3d": {"electrons_per_atom": 8.9, "centre_eV": -2.47, "lower_mark_eV": -3.7, "upper_mark_eV": -1.3}, "Ag 4d": {"electrons_per_atom": 9.7, "centre_eV": -5.54, "lower_mark_eV": -6.2, "upper_mark_eV": -4.4}, "Sb 5s": {"electrons_per_atom": 1.8, "centre_eV": -9.43, "lower_mark_eV": -11.9, "upper_mark_eV": -4.1}, "Sb 5p": {"electrons_per_atom": 3.3, "centre_eV": -3.33, "lower_mark_eV": -7.5, "upper_mark_eV": -0.9}}, "states_at_the_fermi_level_per_eV_per_atom": 0.48, "mean_states_per_eV_per_atom_in_ranges_from_the_fermi_level": {"−1.5 to 0 eV": 0.41, "−0.3 to 0 eV": 0.49, "0 to 0.3 eV": 0.49, "0 to 1.5 eV": 0.44}, "shares_at_the_fermi_level_percent": {"Sb 5p": 64, "Ni 3d": 17, "Sb 5s": 11, "Ag 4d": 4, "the rest": 5}, "states_at_the_fermi_level_per_eV_per_atom_of_its_element": {"Ni 3d": 0.65, "Ag 4d": 0.15, "Sb 5s": 0.069, "Sb 5p": 0.41}}, "structure": {"cell": {"a": 13.278, "b": 9.378, "c": 9.488, "beta": 134.38}, "sites": [["Ni", "4e", 0.25, 0.25, 0], ["Ag", "4f", 0.25, 0.25, 0.5], ["Sb", "4i", 0.1391, 0, 0.2888], ["Sb", "4i", 0.1677, 0, 0.0109], ["Sb", "8j", 0.0146, 0.3444, 0.861], ["Sb", "8j", 0.1539, 0.1552, 0.6697]], "relaxed_in": "r²SCAN+rVV10", "starting_structure": "a calculated one from the Alexandria database"}, "ground_state": {"method": "r²SCAN+rVV10", "program": "our DFT code", "energy_above_hull_meV_per_atom": 89, "magnetic_order": "none"}, "notes_on_the_results": {"notes": ["Within 1.5 eV of the Fermi level the density of states, per eV and atom and averaged over about 0.1 eV, is highest (0.66) at the lower end of that range. Within 1.5 eV of the Fermi level it is lowest (0.25) at −1.20 eV."]}, "run_times": {"this_property": ["Our DFT code, r²SCAN+rVV10 single point with density of states (16 atoms, 6×6×6 k-mesh, 10×10×10 k-mesh for the density of states): 4.3 min on 16 vCPUs (Intel Xeon)."]}}